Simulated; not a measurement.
{"formula": "Fe2O(CO3)2", "space_group": "C2/c", "property": "band gap", "method": {"name": "HSE06, without phonons or spin–orbit coupling", "program": "dft", "known_error": "In our tests on 44 magnetic insulators of 3d metals, HSE06 missed the measured gap, mostly an edge of absorption, by 0.7 eV on average, and was usually too wide."}, "notes": ["HSE06's band edges were sought on its k-mesh, at points where the ground state's bands lie at or near their edges, and where its own levels pointed to a narrower gap. So a place that symmetry doesn't fix is usually taken from those bands, and is only rough.", "Excitations within a partly filled d shell can absorb light far below this gap.", "Coordinates of k are in the reciprocal axes of the conventional cell.", "The remaining notes are on the crystal's structure and ground state.", "r²SCAN+U+rVV10 can choose the wrong magnetic order, or give one to a crystal that really has none."], "caution": "The crystal's structure or ground state is in some doubt; see the notes after the results.", "structure": {"cell": {"a": 4.855, "b": 8.63, "c": 12.903, "beta": 92.27}, "sites": [["Fe", "8f", 0.05, 0.0862, 0.3822], ["C", "8f", 0.0665, 0.2386, 0.9052], ["O", "4e", 0, 0.0318, 0.25], ["O", "8f", 0.0592, 0.3649, 0.6122], ["O", "8f", 0.0603, 0.1174, 0.5592], ["O", "8f", 0.1758, 0.2731, 0.1093]], "relaxed_in": "r²SCAN+U+rVV10 (U = 2.5 eV on Fe)", "starting_structure": "a calculated one from the Alexandria database"}, "values": {"band_gap_eV": 4.03, "gap_type": "indirect", "valence_top_at": "near k = (0.21, 0, 0.02)", "conduction_bottom_at": "near k = (0.4, 0.8, −0.5)", "least_direct_gap_eV": 4.11, "least_direct_gap_at": "near k = (0.4, 0, 0)", "sizes_of_the_largest_moments_within_atomic_spheres_μB": {"Fe": 3.73}}, "ground_state": {"method": "r²SCAN+U+rVV10", "program": "dft", "energy_above_hull_meV_per_atom": 85, "band_gap_eV": 2.92, "magnetic_order": "antiferromagnetic"}, "notes_on_the_results": {"notes": ["The remaining notes are on the crystal's structure and ground state.", "The crystal's relaxation began in space group P-1 with 22 atoms in the primitive cell, and ended within 0.03 Å of the higher symmetry of space group C2/c.", "The crystal's strongest bonds, judged by their lengths, formed layers before its relaxation, and now form a three-dimensional network.", "A non-collinear magnetic order, of which none was calculated, is likely to be lower."]}, "run_times": {"this_property": ["HSE06 single point with band energies (22 atoms, 50 k-points, bands at 9 k-points, spin-polarised): 2.6 min on 16 vCPUs (Intel Xeon)."]}}